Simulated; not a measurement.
{"formula": "C16H40Br6Mg4O5", "space_group": "I-4", "property": "Bader charges", "method": {"name": "r²SCAN+rVV10, with Bader's analysis of the density", "program": "our DFT code", "known_error": "In our tests on over 100 crystals, our DFT code's and VASP's mean charges of an element differed by 0.01 e in the median, and by about 0.3 e at most, in perchlorates, where our DFT code's match a calculation with all the electrons."}, "notes": ["Sites are numbered by element in the order of the structure's list, and are given only where an element's atoms differ by 0.05 e or more.", "A Bader charge is not an oxidation state: in a salt it's usually smaller, and in an alloy it also counts how the atoms share the space.", "Our own script averages the atoms' charges, and gives any maximum of the density on a bond between two like atoms of a non-metal or metalloid to those atoms.", "The remaining notes are on the crystal's structure and ground state.", "In a crystal of molecules, the gap in r²SCAN+rVV10 was typically 35 to 45% narrower than by G₀W₀ in our tests."], "structure": {"cell": {"a": 10.158, "c": 15.146}, "sites": [["Mg", "8g", 0.094, 0.1272, 0.9264], ["H", "8g", 0.0331, 0.1937, 0.5676], ["H", "8g", 0.0728, 0.611, 0.6358], ["H", "8g", 0.0693, 0.744, 0.7117], ["H", "8g", 0.0894, 0.6904, 0.1895], ["H", "8g", 0.0983, 0.1101, 0.414], ["H", "8g", 0.1139, 0.7659, 0.5118], ["H", "8g", 0.1069, 0.2586, 0.3038], ["H", "8g", 0.1426, 0.8205, 0.323], ["H", "8g", 0.1566, 0.6503, 0.3474], ["H", "8g", 0.2005, 0.7552, 0.8311], ["C", "8g", 0.0737, 0.8021, 0.5742], ["C", "8g", 0.1091, 0.71, 0.6487], ["C", "8g", 0.1913, 0.6993, 0.2117], ["C", "8g", 0.1983, 0.7312, 0.3088], ["O", "2a", 0, 0, 0], ["O", "8g", 0.1973, 0.2492, 0.8418], ["Br", "4e", 0, 0, 0.2102], ["Br", "8g", 0.0484, 0.6884, 0.9961]], "relaxed_in": "r²SCAN+rVV10", "starting_structure": "a measured one from the Crystallography Open Database"}, "values": {"mean_charges_e": {"Mg": 1.73, "H": 0.03, "C": 0.21, "O": -1.3, "Br": -0.83}, "charges_of_unlike_sites_e": {"C1": -0.02, "C2": 0.44, "C3": 0.45, "C4": -0.03, "O1": -1.73, "O2": -1.2}, "mean_basin_volumes_Å3": {"Mg": 5.7, "H": 6.8, "C": 9.0, "O": 13.5, "Br": 40.6}}, "ground_state": {"method": "r²SCAN+rVV10", "program": "our DFT code", "energy_above_hull_meV_per_atom": 104, "magnetic_order": "none"}, "notes_on_the_results": {"notes": ["The basins leave out 4% of the cell, where the density is under 0.001 electrons per bohr³.", "The remaining notes are on the crystal's structure and ground state.", "Its volume ends 7% smaller than in the measured structure from which it began. The calculation leaves out thermal and zero-point expansion."]}, "run_times": {"this_property": ["Our DFT code, r²SCAN+rVV10 single point with Bader charges (71 atoms, 4×4×4 k-mesh): 32 s on 16 vCPUs (AMD EPYC)."]}}